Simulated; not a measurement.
{"formula": "Ni2ZnAl", "space_group": "P4/mmm", "property": "relaxed structure and formation energy", "method": {"name": "r²SCAN", "program": "dft", "known_error": "On alloys and other crystals with few anions or none in our tests, it missed measured formation enthalpies by 0.05 eV per atom and volumes by 1.5% on average. Its competing phases and elements may have used any of our builds. Put on one zero, their energies agreed within 0.13 meV per atom in nine of ten, but about one magnetic run in fifty ended in another state."}, "notes": ["A learned potential took the relaxation's first steps, and DFT finished it. No distortion of lower symmetry was looked for, except any that an order of spins or orbitals brings, so the crystal may be unstable against one.", "The hull is built from a list of measured and predicted phases of these elements, in the same method. Most of those were relaxed by a learned potential and then loosely by DFT, which in a few left the potential's cell as it was.", "In our tests the cohesive energies of 22 transition metals missed by 0.4 eV per atom on average, and a compound carries its elements' errors in proportion.", "The states at the Fermi level are averaged over about 0.1 eV.", "The formation energy is relative to ferromagnetic fcc Ni, hcp Zn and fcc Al."], "structure": {"cell": {"a": 4.009, "c": 2.903}, "sites": [["Ni", "2e", 0, 0.5, 0.5], ["Zn", "1a", 0, 0, 0], ["Al", "1c", 0.5, 0.5, 0]], "relaxed_in": "r²SCAN", "before_relaxation": {"source": "a calculated one from the Alexandria database", "space_group": "P4/mmm", "cell": {"a": 3.866, "c": 3.237}, "sites": [["Ni", "2e", 0, 0.5, 0.5], ["Zn", "1a", 0, 0, 0], ["Al", "1c", 0.5, 0.5, 0]]}}, "values": {"formation_energy_eV_per_atom": -0.453, "energy_above_hull_meV_per_atom": 14, "cohesive_energy_eV_per_atom": 4.05, "band_gap_eV": 0.0, "states_at_fermi_level_per_eV_per_atom": 0.52, "unenhanced_sommerfeld_coefficient_mJ_per_K2_per_mol_of_atoms": 1.21, "density_g_per_cm3": 7.47, "volume_Å3_per_atom": 11.66, "magnetic_order": "none", "dimensions_of_bonding": 3, "is_polar": false, "nearest_neighbours_Å": {"Ni–Al": 2.47, "Ni–Zn": 2.47}, "neighbours": {"Ni": "4 Zn at 2.47 Å, 4 Al at 2.47 Å and 6 Ni (4 at 2.83 and 2 at 2.90 Å)", "Zn": "8 Ni at 2.47 Å, 4 Al at 2.83 Å and 2 Zn at 2.90 Å", "Al": "8 Ni at 2.47 Å, 4 Zn at 2.83 Å and 2 Al at 2.90 Å"}, "lowest_mixture_of_other_formulas": [{"formula": "Ni3ZnAl2", "space_group": "P4/mmm", "share_of_atoms": 0.667, "formation_energy_eV_per_atom": -0.537, "structure_is_from": "Alexandria"}, {"formula": "Ni6Zn5Al", "space_group": "P2/m", "share_of_atoms": 0.333, "formation_energy_eV_per_atom": -0.325, "structure_is_from": "Alexandria"}], "energy_above_that_mixture_meV_per_atom": 13}, "notes_on_the_results": {"notes": ["The crystal lies 14 meV per atom above another structure of this formula, one from Alexandria in space group P4/mmm too but with its atoms arranged differently. That structure has a formation energy of −0.467 eV per atom and 11.7 Å³ per atom, and is listed with 4 atoms in its primitive cell. On its own mesh of k-points, that structure's gap is zero in r²SCAN.", "Weak moments appear on a coarse mesh of k-points, but not on the finest."]}, "run_times": {"relaxation_and_ground_state": ["The learned potential PET-OMat, first guess at the structure, which DFT may not use (4 atoms): 10 s on 4 vCPUs (AMD EPYC).", "r²SCAN single point, 11 runs: from 6 s (4 atoms, 180 k-points, spin-polarised) to 30 s (4 atoms, 686 k-points, spin-polarised, light settings) on 4 vCPUs (Intel Xeon), summing to 2.7 min.", "r²SCAN relaxation (4 atoms, 768 k-points, spin-polarised, 6 steps): 17 s on 4 vCPUs (Intel Xeon).", "r²SCAN relaxation, 3 runs (4 atoms, 4,320 k-points): from 25 s (8 steps) to 42 s (spin-polarised, 8 steps) on 16 vCPUs (Intel Xeon), summing to 1.7 min.", "r²SCAN single point with band energies (4 atoms, 882 k-points, bands at 385 k-points): 14 s on 4 vCPUs (Intel Xeon).", "Together these used 41 vCPU-minutes."]}}